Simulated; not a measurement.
{"formula": "FePt9In2", "space_group": "P4/mmm", "property": "relaxed structure and formation energy", "method": {"name": "r²SCAN", "program": "our DFT code", "known_error": "On magnetic metals in our tests, it missed measured formation enthalpies by 0.08 eV per atom and volumes by 2% on average. Its competing phases and elements may have used any of our builds. Put on one zero, their energies agreed within 0.13 meV per atom in nine of ten, but about one magnetic run in fifty ended in another state."}, "notes": ["A learned potential took the relaxation's first steps, and DFT finished it. No distortion of lower symmetry was looked for, except any that an order of spins or orbitals brings, so the crystal may be unstable against one.", "The values with spin–orbit coupling rest on a further run, with no atom moved and the spins started along c. All the others leave it out. In our tests on six compounds, our DFT code and VASP differed by 0.01 eV per atom on average in the coupling's effect on the formation energy.", "The hull is built from a list of measured and predicted phases of these elements, in the same method. Most of those were relaxed by a learned potential and then loosely by DFT, which in a few left the potential's cell as it was.", "In our tests the cohesive energies of 22 transition metals missed by 0.4 eV per atom on average, and a compound carries its elements' errors in proportion.", "The states at the Fermi level are averaged over about 0.1 eV.", "A label such as Pt1 counts that element's sites, in the structure's order.", "Our list of phases has no other structure of this formula, so none was compared.", "r²SCAN puts the magnetic metals Cr, Fe and Co too low in energy beside many of their compounds, so one that has been made can seem unstable, most of all where that element is among its competing phases. In our tests, the formation energies of CoSb, Co₂P, Zr₂Co, HfCo₂, FeGe, FeSi and Cr₃Si lay about 0.1 to 0.2 eV per atom above measured ones, but those of Pt's alloys with Cr or Fe (CrPt₃, FePt, FePt₃ and Fe₃Pt) lay about as far below.", "r²SCAN can give a metal moments that are too large, or that the real one lacks, and can choose the wrong order."], "structure": {"cell": {"a": 3.977, "c": 11.901}, "sites": [["Fe", "1a", 0, 0, 0], ["Pt", "1c", 0.5, 0.5, 0], ["Pt", "2e", 0, 0.5, 0.5], ["Pt", "2h", 0.5, 0.5, 0.3289], ["Pt", "4i", 0, 0.5, 0.1563], ["In", "2g", 0, 0, 0.3297]], "relaxed_in": "r²SCAN", "before_relaxation": {"source": "a calculated one from the Alexandria database", "space_group": "P4/mmm", "cell": {"a": 4.012, "c": 11.99}, "sites": [["Fe", "1a", 0, 0, 0], ["Pt", "1c", 0.5, 0.5, 0], ["Pt", "2e", 0, 0.5, 0.5], ["Pt", "2h", 0.5, 0.5, 0.3286], ["Pt", "4i", 0, 0.5, 0.1559], ["In", "2g", 0, 0, 0.3295]]}}, "values": {"formation_energy_eV_per_atom": -0.389, "energy_above_hull_meV_per_atom": 0, "cohesive_energy_eV_per_atom": 5.44, "band_gap_eV": 0.0, "states_at_fermi_level_per_eV_per_atom": 0.65, "unenhanced_sommerfeld_coefficient_mJ_per_K2_per_mol_of_atoms": 1.52, "density_g_per_cm3": 18.01, "volume_Å3_per_atom": 15.68, "magnetic_order": "ferromagnetic", "kind_of_order_is_decided_in_this_method": true, "net_moment_μB_per_formula_unit": 5.24, "formation_energy_with_spin_orbit_eV_per_atom": -0.359, "band_gap_with_spin_orbit_eV": 0.0, "states_at_fermi_level_with_spin_orbit_per_eV_per_atom": 0.67, "dimensions_of_bonding": 3, "is_polar": false, "nearest_neighbours_Å": {"Fe–Pt": 2.72, "Pt–Pt": 2.72, "Pt–In": 2.81}, "neighbours": {"Fe": "12 Pt (8 at 2.72 and 4 at 2.81 Å) [cuboctahedron]", "Pt1": "8 Pt at 2.72 Å and 4 Fe at 2.81 Å [cuboctahedron]", "Pt2": "8 Pt (4 at 2.81 and 4 at 2.85 Å) and 4 In at 2.84 Å [cuboctahedron]", "Pt3": "4 In at 2.81 Å and 8 Pt (4 at 2.85 and 4 at 2.86 Å) [cuboctahedron]", "Pt4": "2 Fe at 2.72 Å, 8 Pt (2 at 2.72, 4 at 2.81 and 2 at 2.86 Å) and 2 In at 2.87 Å [cuboctahedron]", "In": "12 Pt (4 at 2.81, 4 at 2.84 and 4 at 2.87 Å) [cuboctahedron]"}, "shortest_distances_of_other_pairs_Å": {"Fe–In": 3.92, "Fe–Fe": 3.98, "In–In": 3.98}, "lowest_mixture_of_other_formulas": [{"formula": "Pt3In", "space_group": "Pm-3m", "share_of_atoms": 0.667, "formation_energy_eV_per_atom": -0.433, "structure_is_from": "the Materials Project"}, {"formula": "FePt3", "space_group": "Pm-3m", "share_of_atoms": 0.333, "formation_energy_eV_per_atom": -0.297, "structure_is_from": "the Materials Project"}], "energy_above_that_mixture_meV_per_atom": -1}, "notes_on_the_results": {"notes": ["The formation energy is relative to ferromagnetic bcc Fe, fcc Pt and tetragonal In."]}, "run_times": {"relaxation_and_ground_state": ["The learned potential PET-OMat, first guess at the structure, which DFT may not use (12 atoms): 7 s on 4 vCPUs (AMD EPYC).", "Our DFT code, r²SCAN single point, 7 runs (12 atoms): from 13 s (50 k-points, spin-polarised) to 26 s (256 k-points, spin-polarised, light settings) on 4 vCPUs (AMD EPYC), summing to 2.2 min.", "Our DFT code, r²SCAN single point, 8 runs (spin-polarised): from 13 s (24 atoms, 100 k-points, light settings) to 66 s (48 atoms, 64 k-points, light settings) on 16 vCPUs (AMD EPYC), summing to 3.4 min.", "Our DFT code, r²SCAN relaxation, 2 runs (spin-polarised): 16 s (24 atoms, 100 k-points, 4 steps) and 17 s (12 atoms, 196 k-points, 5 steps) on 16 vCPUs (AMD EPYC).", "Our DFT code, r²SCAN single point with band energies (12 atoms, 486 k-points, bands at 126 k-points, spin-polarised): 34 s on 16 vCPUs (AMD EPYC).", "Our DFT code, r²SCAN single point with density of states (12 atoms, 150 k-points, 1,200-point k-mesh for the density of states, spin-polarised): 21 s on 16 vCPUs (AMD EPYC).", "Our DFT code, r²SCAN+SOC single point with density of states (12 atoms, 150 k-points, 1,200-point k-mesh for the density of states): 56 s on 16 vCPUs (AMD EPYC).", "Together these used 1.7 vCPU-hours."]}}